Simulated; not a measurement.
{"formula": "Bi2TeSe2", "space_group": "R3m", "property": "one free layer's structure and bands, and the energy to peel it off the crystal", "method": {"name": "r²SCAN+rVV10", "program": "dft", "known_error": "In our tests its exfoliation energies lay within the wide scatter of measurements for three crystals and 35% under the one measurement for a fourth, the gaps of 11 monolayers were on average a fifth narrower than tunnelling spectra give on a substrate (which itself narrows them), and the ionisation energies of three dichalcogenides were within 0.15 eV of the usual values on a substrate, so that with the narrow gaps their affinities came out 0.4 to 0.6 eV too large, while wide-gap BN's ionisation energy was 1.5 eV too small."}, "notes": ["A layer's two faces differ, and the crystal's layers all point one way, so the free layer's energy includes that of the field across it, which the crystal lacks.", "Here k is in the reciprocal vectors of the layer's cell.", "The layer is polar, so its ionisation energies and affinities are for its lower face and then its upper one, by the heights in its structure.", "The layer's values leave out spin–orbit coupling, which can narrow a gap by up to about 1 eV, and move its edges, where they have Bi or Te states.", "The shortest contact between the crystal's layers is Te–Se.", "The layer was relaxed with about 14 Å of vacuum between its images, keeping its symmetry, and wasn't tested for distortions or unstable vibrations. Its cell is converged to about 0.3% by its stress, with any steps made between relaxations in fixed cells.", "The space group and the ground state are the bulk crystal's, as are the sizes of the errors in the later notes, though their warnings about the method hold for the layer too.", "The remaining notes are on the crystal's structure and ground state.", "The ground state's two gaps alone don't show whether spin–orbit coupling has inverted the bands.", "Without spin–orbit coupling, the gap in r²SCAN+rVV10 of a compound of Pb, Bi or Po can be far wider than the real one, as it is in PbTe and Bi₂Te₃.", "With spin–orbit coupling a gap in r²SCAN+rVV10 is usually too narrow, unless the bands are inverted, so it needn't be nearer the real one than the gap without."], "caution": "Some of these results are doubtful; see the notes after them.", "structure": {"free_layer": {"layer_group_in_its_standard_setting": "p3m1", "cell": {"a": 4.208, "b": 4.208, "gamma": 120.0}, "columns": ["element", "x", "y", "height_Å"], "atoms": [["Bi", 0.3333, 0.6667, -2.048], ["Bi", 0.0, 0.0, 1.759], ["Te", 0.3333, 0.6667, 3.558], ["Se", 0.0, 0.0, -3.558], ["Se", 0.6667, 0.3333, -0.137]], "relaxed_in": "r²SCAN+rVV10"}, "bulk_crystal": {"cell": {"a": 4.223, "c": 30.063}, "sites": [["Bi", "3a", 0, 0, 0], ["Bi", "3a", 0, 0, 0.2074], ["Te", "3a", 0, 0, 0.3927], ["Se", "3a", 0, 0, 0.6028], ["Se", "3a", 0, 0, 0.8235]], "relaxed_in": "r²SCAN+rVV10", "starting_structure": "a calculated one from the Materials Project"}}, "values": {"exfoliation_energy_meV_per_Å2": 19.5, "exfoliation_energy_meV_per_atom": 60, "layer_band_gap_eV": 1.21, "layer_gap_is_direct": false, "layer_least_direct_gap_eV": 1.53, "layer_valence_top_at": "a point near k = (0.07, 0.05)", "layer_conduction_bottom_at": "Γ", "layer_ionisation_energy_eV": [6.18, 5.65], "layer_electron_affinity_eV": [4.97, 4.44], "layer_step_in_vacuum_level_eV": 0.53, "layer_magnetic_order": "none", "layer_thickness_between_outermost_nuclei_Å": 7.12, "layer_strain_when_freed_percent": -0.4, "layer_spacing_in_the_crystal_Å": 10.02, "shortest_contact_between_layers_Å": 3.81}, "ground_state": {"method": "r²SCAN+rVV10", "program": "dft", "energy_above_hull_meV_per_atom": 1, "magnetic_order": "none"}, "notes_on_the_results": {"notes": ["Where the edges lie is less sure than the gap, since other valleys may come close.", "The layer's gap in HSE06 isn't given, since that is set up only for a layer with a gap of its own whose two faces' vacuum levels differ by under 0.5 eV.", "In the DFT code's r²SCAN+rVV10, with no dipole correction, the layer's gap is 0.47 eV with spin–orbit coupling and 1.21 eV without. Without the dipole correction, the field of the layer's images can move both these results, so neither can be set against the 1.21 eV that it has with that correction.", "The gap with spin–orbit coupling isn't given as a value, since its run lacks a dipole correction.", "The remaining notes are on the crystal's structure and ground state.", "Learned potentials relaxed some other structures of this formula and put them higher, and DFT didn't calculate them, so one may still be lower."]}, "run_times": {"this_property": ["r²SCAN+rVV10 single point, 8 runs (5 atoms): from 5 s (25 k-points, cell with vacuum) to 26 s (256 k-points) on 4 vCPUs, summing to 1.8 min.", "r²SCAN+rVV10 relaxation in a fixed cell, 3 runs (5 atoms, 64 k-points, cell with vacuum): from 14 s (5 steps) to 20 s (7 steps) on 4 vCPUs, summing to 48 s.", "r²SCAN+rVV10 single point with band energies, 7 runs (5 atoms, 36 k-points, cell with vacuum): from 11 s (bands at 21 k-points) to 33 s (bands at 76 k-points) on 4 vCPUs, summing to 2.0 min.", "r²SCAN+rVV10 single point with band energies (5 atoms, 36 k-points, bands at 105 k-points, cell with vacuum): 11 s on 16 vCPUs (AMD EPYC).", "r²SCAN+rVV10+SOC single point with band energies, 2 runs (5 atoms, 25 k-points, cell with vacuum): 9 s (with a search for the band edges over many further k-points) and 12 s (bands at 13 k-points) on 16 vCPUs (AMD EPYC).", "Together these used 27 vCPU-minutes."]}}